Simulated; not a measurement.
{"film": "borosilicate glass with four B to 15 Si", "guest": "Li", "charge": "0", "method": "Plane-wave PAW DFT in our DFT code, at Γ, in fixed periodic cells with one added atom of the guest. Many starts were proposed by a learned potential, and r²SCAN found every structure here, with a cutoff of 330 eV, coarse grids and a held total spin. Energies are single points at those structures, with a free spin and the program's search for lower electronic states, in r²SCAN, r²SCAN+rVV10 and PBEsol at 570 eV, and in HSE06 and DD-PBE0 at 510 eV. (The cutoffs are smooth, and the program's warnings quote their upper ends, 10% higher.) Another method may prefer another site, spin or path than r²SCAN's. DD-PBE0 is PBE0 with 1/ε∞ of exact exchange, here 0.47. A full shell with a wide gap was tested for a magnetic state only in r²SCAN. There is no spin–orbit coupling, and no thermal or zero-point term. A cell's highest filled and lowest empty Kohn–Sham levels are given where they lie at the guest, shifted for its images, which can put them outside the gap.", "cells": "The film is modelled by 5 periodic cells, with no surface, which were chosen from 12 for a low energy and a wide gap. Each was built from chosen groups, with no dangling bond, by Wooten, Winer and Weaire's bond switching on our own rough springs, at a chosen 2.12 g/cm³, so its chemistry is assumed, and a deposited film has more defects. The learned potential PET-MAD-S 1.6 then relaxed each, with or without a brief anneal, and kept whichever of 40 or more local disturbances lowered it, and r²SCAN+rVV10 relaxed it to zero stress. This record uses 2 of them.", "check_against_measurements": "This film and charge haven't been checked. In the method's main check, which it missed, singly charged ions' barriers in SiO₂ and As₂Se₃ were about a quarter too low. Six looser comparisons were from 56% too low to 31% too high, and four disputed or doubtful measurements were missed by factors of 2 to 9.", "known_errors": "Cells' barriers scatter by a median 21% of their mean. A missed chain leaves a barrier too high, and a missed site too low. Searched twice as hard from another seed, 11 barriers under 2.8 eV moved by a mean of 7% (37% at worst). Higher ones are usually too high: 11 moved by a mean of 12% (39% at worst), mostly downwards. The RPA, at r²SCAN's structures, differed from 113 full shells' barriers by a mean of 4%, and VASP's r²SCAN from 14 barriers by 1%. In cells four times as large, 9 barriers at charge +1 moved by a mean of 1.4%, and 3 other saddles weren't found again. Real films have rarer and deeper traps, and other defects, than a few small cells do.", "film_alone": {"atoms_in_a_cell": {"Si": 30, "B": 8, "O": 72}, "density_g_per_cm3": 2.11, "r²SCAN_permittivity_at_Γ_as_a_median_of_three_cells": {"static": 3.62, "optical": 2.11}, "gap_at_Γ_eV": {"r²SCAN": 6.36, "r²SCAN+rVV10": 6.22, "PBEsol": 5.68, "HSE06": 7.48, "DD-PBE0": 10.54}}, "definitions": "A cell's barrier is the highest top on the lowest chain of hops found that takes the guest from its lowest site to a site at least 10 Å away, and counts from the lowest site. The search, in r²SCAN, pulled the guest from the low sites in many directions, ran elastic bands between some of them, converged the saddles that mattered, and relaxed to both sides of each. The other methods were run only at the first site and r²SCAN's one or two highest tops, so they can miss their own highest. It's that atom's own barrier, with no field and no other defect. The charge is the whole cell's, and the barrier has no correction for its images. The film's strain energy is that of its atoms as they stand, with the guest taken away, over the untouched film. Its lasting change compares the last site with the first, each emptied and relaxed. Two of the film's atoms count as bonded up to 0.33 Å over their covalent radii's sum, unless both are Si, Ge, B or P and they share two or more N, O or C neighbours. A bond is listed as broken or made only if their distance also changes by over 0.5 Å, and a metal's contacts with metals, Si or Ge aren't listed.", "this_charge's_mean_energy_over_the_stablest_at_mid-gap_eV": {"r²SCAN": 2.17, "HSE06": 2.62}, "mean_barrier_eV": {"r²SCAN+rVV10": 1.07, "PBEsol": 0.98, "HSE06": 1.22, "DD-PBE0": 1.43}, "methods_spread_percent_of_r²SCAN's": 39, "methods_agree_on_the_cells'_order": true, "rates": {"about": "log₁₀ of the rate a second of such a move, from each method's mean barrier, with an assumed prefactor of 10¹³ a second, no field, and the film and the charge unchanged. An error of 0.2 eV is 1.5 powers of ten at 400 °C.", "100 °C": {"r²SCAN": -2.4, "r²SCAN+rVV10": -1.5, "PBEsol": -0.2, "HSE06": -3.5, "DD-PBE0": -6.3, "r²SCAN's_slowest_and_fastest_cells": [-5.7, 0.8]}, "400 °C": {"r²SCAN": 4.5, "r²SCAN+rVV10": 5.0, "PBEsol": 5.7, "HSE06": 3.9, "DD-PBE0": 2.3, "r²SCAN's_slowest_and_fastest_cells": [2.6, 6.2]}}, "by_cell": {"cell 1": {"search": "177 pulls and 6 bands met 106 sites and 29 converged saddles, in 11,443 force calls, of which the last 3,803 gained little or nothing.", "barrier_eV": {"r²SCAN": 1.38, "r²SCAN+rVV10": 1.36, "PBEsol": 1.31, "HSE06": 1.43, "DD-PBE0": 1.5}, "r²SCAN": {"lowest_site": {"film's_bonds_changed": {"broken": {"Si–O": 1}, "made": {"B–O": 1}}, "neighbours_Å": "O 1.89, O 2.00, O 2.08, O 2.12", "guest's_Bader_charge_e": 0.92, "cell's_moment_μB": 1.0, "guest's_Hirshfeld_moment_μB": 0.01, "highest_filled_level": {"over_the_film's_valence_edge_eV": 1.93, "share_on_the_guest": 0.0}, "lowest_empty_level": {"over_the_film's_valence_edge_eV": 4.66, "share_on_the_guest": 0.01}, "film's_strain_energy_eV": 5.22, "atoms_within_3.6_Å_of_the_guest_xyz": "O -1.69 -0.59 0.60; O -1.20 0.35 -1.56; O 1.76 -0.34 1.06; O 1.07 -1.56 -0.95; B -2.28 -0.35 -0.77; Si 2.33 -1.57 0.10; B -0.78 0.01 -2.82; Si -2.12 -1.72 1.69; O -2.58 -1.65 -1.31; Si 0.68 -2.22 -2.39; O -0.39 -1.27 -3.10; O -3.42 0.53 -0.68; Si 2.80 0.32 2.14"}, "highest_top": {"distance_from_the_lowest_site_Å": 7.2, "film's_bonds_changed_since_then": "none", "neighbours_Å": "O 1.86, O 2.07, O 2.13, O 2.47", "guest's_Bader_charge_e": 0.92, "cell's_moment_μB": 1.0, "film's_strain_energy_eV": 5.69, "atoms_within_3.6_Å_of_the_guest_xyz": "O 0.13 1.82 0.38; O 0.91 -1.86 -0.08; O -1.08 -1.05 -1.51; O 2.35 0.74 -0.18; Si 0.25 -1.97 -1.60; B 0.40 -2.31 1.13; O -0.96 -2.25 1.21; Si 1.69 2.23 -0.01; O 1.29 -1.19 -2.52; Si -1.01 2.73 1.18; O -2.38 2.15 0.55; Si -2.71 -0.93 -1.65; O -2.96 0.65 -1.59"}, "hops": [{"top_eV": 1.1, "neighbours_at_the_top_Å": "O 1.93, O 2.10, O 2.17", "next_site_eV": 0.93, "neighbours_there_Å": "O 1.89, O 2.03, O 2.09, O 2.14", "guest_moves_Å": 5.9, "film's_largest_move_Å": 0.8, "lesser_sites_passed": 4}, {"top_eV": 1.38, "neighbours_at_the_top_Å": "O 1.86, O 2.07, O 2.13, O 2.47", "next_site_eV": 0.73, "neighbours_there_Å": "O 2.01, O 2.05, O 2.11, O 2.39, O 2.39", "guest_moves_Å": 6.3, "film's_largest_move_Å": 0.9, "lesser_sites_passed": 4}, {"top_eV": 1.36, "neighbours_at_the_top_Å": "O 1.95, O 1.99", "next_site_eV": 1.21, "neighbours_there_Å": "O 1.98, O 2.03, O 2.10, O 2.28", "guest_moves_Å": 3.7, "film's_largest_move_Å": 0.8}], "film's_bonds_changed_at_the_end": "none", "lasting_change_in_the_film_eV": 2.66}}, "cell 2": {"search": "282 pulls and 11 bands met 105 sites and 41 converged saddles, in 15,211 force calls, of which the last 3,735 gained little or nothing.", "barrier_eV": {"r²SCAN+rVV10": 0.78, "PBEsol": 0.65, "HSE06": 1.0, "DD-PBE0": 1.36}, "r²SCAN": {"lowest_site": {"film's_bonds_changed": "none", "neighbours_Å": "O 1.91, O 1.93, O 2.12, O 2.44", "guest's_Bader_charge_e": 0.92, "cell's_moment_μB": 1.0, "guest's_Hirshfeld_moment_μB": 0.01, "film's_strain_energy_eV": 2.84, "atoms_within_3.6_Å_of_the_guest_xyz": "O 0.51 -1.37 1.23; O -1.89 -0.07 0.41; O 1.68 1.29 -0.16; O 0.79 0.78 2.18; B 0.35 -0.56 2.42; B -2.06 -0.10 1.87; Si 1.95 1.59 1.46; B -2.90 0.14 -0.49; Si 0.71 -2.94 0.88; O -0.04 -3.14 -0.53; O -2.65 -0.10 -1.81; Si 1.96 2.28 -1.44; O -2.16 1.17 2.42; O 1.39 1.58 -2.79"}, "highest_top": {"distance_from_the_lowest_site_Å": 12.1, "film's_bonds_changed_since_then": "none", "neighbours_Å": "O 1.94, O 1.95, O 2.03, O 2.24", "guest's_Bader_charge_e": 0.91, "cell's_moment_μB": 1.0, "guest's_Hirshfeld_moment_μB": 0.03, "film's_strain_energy_eV": 0.59, "atoms_within_3.6_Å_of_the_guest_xyz": "O 0.83 1.60 0.73; O -0.65 -0.63 1.73; O -1.25 -1.54 -0.46; O 1.50 0.73 -1.49; Si 1.15 2.16 -0.75; Si -1.17 -2.06 1.09; O -0.27 2.63 -1.34; Si -1.19 -1.86 -2.08; B -0.75 0.02 2.95; O -1.26 -0.43 -2.80; Si 1.00 1.97 2.31; O -0.25 1.28 3.08; O -0.01 -3.15 1.27; O 0.22 -2.57 -2.37"}, "hops": [{"top_eV": 0.83, "neighbours_at_the_top_Å": "O 1.87, O 1.95, O 2.03", "next_site_eV": 0.16, "neighbours_there_Å": "O 2.03, O 2.06, O 2.06, O 2.11, O 2.33", "guest_moves_Å": 4.9, "film's_largest_move_Å": 0.2, "lesser_sites_passed": 1}, {"top_eV": 0.86, "neighbours_at_the_top_Å": "O 1.91, O 2.03, O 2.11, O 2.23", "next_site_eV": 0.72, "neighbours_there_Å": "O 2.04, O 2.04, O 2.04, O 2.20", "guest_moves_Å": 1.0, "film's_largest_move_Å": 0.7, "lesser_sites_passed": 1}, {"top_eV": 0.83, "neighbours_at_the_top_Å": "O 1.97, O 2.01, O 2.05, O 2.28", "next_site_eV": 0.6, "neighbours_there_Å": "O 1.87, O 1.96, O 2.04", "guest_moves_Å": 0.3, "film's_largest_move_Å": 0.5}, {"top_eV": 0.77, "neighbours_at_the_top_Å": "O 1.79, O 1.96, O 1.96", "next_site_eV": 0.35, "neighbours_there_Å": "O 1.93, O 2.12, O 2.13, O 2.16", "guest_moves_Å": 5.1, "film's_largest_move_Å": 0.5, "lesser_sites_passed": 2}, {"top_eV": 0.85, "neighbours_at_the_top_Å": "O 1.99, O 2.00, O 2.06", "next_site_eV": 0.63, "neighbours_there_Å": "O 2.01, O 2.08, O 2.11, O 2.27", "guest_moves_Å": 1.4, "film's_largest_move_Å": 1.0}, {"neighbours_at_the_top_Å": "O 1.94, O 1.95, O 2.03, O 2.24", "next_site_eV": 0.66, "neighbours_there_Å": "O 2.04, O 2.14, O 2.22, O 2.47", "guest_moves_Å": 4.2, "film's_largest_move_Å": 0.4, "lesser_sites_passed": 1}], "film's_bonds_changed_at_the_end": "none", "lasting_change_in_the_film_eV": 0.0}}}, "doubts": ["Some of these results are doubtful; see the notes after them."], "notes_on_the_results": {"doubts": ["At the highest top in cell 1, in r²SCAN, r²SCAN+rVV10, PBEsol, HSE06 and DD-PBE0, much of the spin lies in the film, away from the guest.", "In cell 1 the guest leaves the film damaged, so a lower way probably exists, which may be a collective one.", "At the lowest site in cell 2, in r²SCAN, r²SCAN+rVV10, PBEsol and HSE06, an electron lies in the film, away from the guest.", "At the lowest site in cell 2, in DD-PBE0, much of the spin lies in the film, away from the guest.", "At the highest top in cell 2, in r²SCAN, r²SCAN+rVV10, PBEsol, HSE06 and DD-PBE0, an electron lies in the film, away from the guest.", "At the highest top in cell 2, the program questions the state or energy in HSE06 and DD-PBE0 (gap_may_close)."]}, "run_times": ["further relaxations at one charge, in r²SCAN at the searches' cutoff, in our DFT code, 2 runs (111 atoms): 141 to 160 s each on one H200.", "a stretch of the search for hops, in r²SCAN at the searches' cutoff, in our DFT code, 2 runs (111 atoms): 1,785 to 2,443 s each on one H200.", "single points in r²SCAN, with the search for lower states, in our DFT code, 6 runs (110 to 111 atoms): 102 to 541 s each on 8 vCPUs (AMD EPYC).", "single points in r²SCAN, then r²SCAN+rVV10, then PBEsol, with the search for lower states, in our DFT code, 6 runs (111 atoms): 174 to 359 s each on 8 vCPUs (AMD EPYC).", "single points in HSE06, then DD-PBE0, with the search for lower states, in our DFT code, 6 runs (111 atoms): 19 to 32 s each on one H200.", "relaxations of the film with the guest taken out, in r²SCAN at the searches' cutoff, in our DFT code, 2 runs (110 atoms): 546 to 796 s each on 4 vCPUs (AMD EPYC)."]}